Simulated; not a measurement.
{"material": "amorphous W₅₉Ni₂₅Ti₉Al₇", "family": "amorphous metals", "design": {"base": "W", "second": "Ni", "second_percent": 25, "third": "Al", "third_percent": 7, "fourth": "Ti", "fourth_percent": 9}, "nominal_atomic_percent": {"Al": 7.0, "Ni": 25.0, "Ti": 9.0, "W": 59.0}, "method": "One cell of this glass, which learned potentials quenched from the melt and DFT then relaxed. One cell's values scatter about the glass's. So fast a quench leaves more disorder than a real glass has, and the composition may really crystallise or unmix. VASP then calculated the cells in r²SCAN at one k-point, without spin. A cell counts as relaxed if no force is over 0.15 eV/Å. For the moduli, our DFT code relaxed the atoms of this cell further, to a tolerance of 0.01 eV/Å, in r²SCAN at one k-point, at VASP's volume and with spin treated as in VASP. No atom moved by more than 0.02 Å. Our DFT code then relaxed the atoms again under each of six strains, at ±1%. A cell gives no moduli if an atom then moves by over 0.15 Å. One k-point is coarse for a metal, so a finer mesh could move the moduli either way. The moduli are Voigt's averages, an upper bound. Neighbours are counted within the mean of their solid-angle shells, and their means are over the atoms. The mean bond length averages each kind of bond's median. The formation energy is from the elements' crystals and molecules, whose runs had their own cutoff and k-meshes, with no correction.", "check_against_measurements": {"summary": "Against measurements on amorphous metals, this method's mean error, and its root-mean-square error in a change, were: density 3% high and 9% (31 cases); Young's modulus 9% low and 17% (58 cases, and 2 with no value). Over amorphous materials of all sorts, they were 1% high and 2% for 50 bond lengths, and 1% high and 13% for 53 coordination numbers. No formation energy or thermal conductivity was compared. Magnetisations were compared almost only for alloys rich in Fe, Co and Ni. The spins start parallel, so a dilute alloy can keep a moment here and really be no ferromagnet, as Co₄₅Y₅₅ did, with 0.12 T. Moduli for which DFT relaxed the atoms under strain, as here, weren't compared with measurements. In those that were, a learned potential proposed how the atoms shift, which relaxes them less fully, and so gives stiffer values. So this record's method is probably further below measured moduli, on average, than that comparison shows.", "properties": {"density": {"bar": "missed, with an error in a change of 9%, against a bar of 5.5% and 80% for predicting no change", "least_change_taken_as_resolved": "10%"}, "Young's modulus": {"bar": "unchecked", "least_change_taken_as_resolved": "22%"}}}, "atoms_in_the_cell": {"Al": 6, "Ni": 25, "Ti": 9, "W": 58}, "density_g_per_cm3": 14.578, "youngs_modulus_gpa": 162.911, "mean_coordination": 12.49, "mean_bond_length_angstrom": 2.77, "formation_energy_ev_per_atom": 0.189, "bulk_modulus_gpa": 236.943, "shear_modulus_gpa": 58.795, "failures": [], "structure_from_the_learned_potential": {"cubic_cell_side_angstrom": 11.319, "positions_angstrom": {"Al": [[8.215, 0.504, 6.311], [8.313, 9.02, 2.558], [9.779, 3.619, 7.3], [10.718, 1.248, 6.599], [7.899, 7.355, 0.562], [0.269, 6.162, 1.426]], "Ni": [[8.439, 1.891, 8.136], [9.744, 11.045, 8.369], [4.069, 5.529, 1.739], [0.797, 3.126, 7.513], [4.467, 3.395, 8.27], [1.048, 8.828, 5.063], [10.186, 8.078, 0.538], [7.768, 2.832, 5.766], [6.395, 0.078, 10.888], [11.086, 10.095, 6.711], [8.006, 10.453, 4.514], [8.432, 9.828, 0.212], [0.328, 5.827, 4.186], [4.099, 5.487, 4.192], [4.273, 0.673, 5.395], [5.925, 7.456, 10.488], [2.751, 2.396, 4.329], [3.769, 8.97, 2.552], [9.689, 6.411, 10.144], [0.087, 5.443, 6.693], [7.302, 11.028, 8.597], [4.256, 8.466, 7.142], [0.319, 3.061, 5.057], [2.585, 7.062, 5.926], [4.65, 3.353, 0.193]], "Ti": [[10.473, 7.492, 5.677], [11.315, 4.909, 9.27], [6.618, 5.381, 4.901], [2.403, 7.164, 3.279], [4.863, 3.451, 2.89], [1.314, 0.43, 8.379], [10.961, 9.984, 10.182], [1.014, 7.329, 10.139], [5.367, 9.684, 9.393]], "W": [[7.768, 7.833, 4.973], [0.461, 3.532, 0.485], [6.043, 10.054, 6.278], [2.944, 2.167, 6.916], [7.369, 5.517, 9.961], [4.536, 5.575, 6.862], [3.769, 7.712, 0.334], [5.949, 7.326, 2.581], [2.788, 2.207, 1.254], [9.438, 1.513, 3.98], [1.952, 4.262, 2.808], [6.014, 9.405, 0.964], [6.4, 7.251, 7.789], [8.722, 0.695, 10.475], [0.675, 1.531, 2.895], [10.904, 8.209, 3.042], [9.183, 4.887, 0.833], [5.838, 1.331, 7.316], [5.816, 10.018, 3.546], [2.515, 9.743, 9.875], [7.779, 3.369, 3.091], [2.455, 5.266, 11.247], [8.793, 6.176, 7.561], [1.62, 0.219, 5.386], [3.344, 9.592, 5.049], [1.5, 10.223, 2.97], [5.082, 3.249, 5.579], [1.155, 0.541, 0.036], [8.806, 6.333, 2.989], [7.253, 2.841, 0.552], [9.801, 2.012, 1.143], [10.578, 3.968, 2.915], [6.934, 4.215, 7.637], [10.377, 10.393, 4.397], [8.153, 8.505, 9.457], [2.328, 5.208, 8.188], [3.595, 10.654, 0.676], [2.226, 2.958, 9.747], [9.074, 3.603, 9.917], [3.628, 10.87, 7.513], [6.478, 5.191, 1.286], [6.4, 2.377, 9.575], [6.42, 1.251, 4.289], [2.233, 4.594, 5.548], [3.975, 1.003, 9.775], [8.549, 9.235, 7.009], [5.084, 7.654, 5.012], [4.802, 5.152, 9.937], [10.915, 1.917, 9.528], [1.352, 8.794, 0.904], [10.524, 8.055, 8.303], [1.675, 8.862, 7.544], [7.886, 0.337, 2.054], [9.253, 4.88, 5.09], [3.63, 7.289, 9.072], [5.48, 1.211, 1.564], [3.622, 0.417, 3.118], [10.412, 10.674, 1.66]]}}, "structure_relaxed_by_dft": {"cubic_cell_side_angstrom": 11.317, "positions_angstrom": {"Al": [[8.197, 0.566, 6.273], [8.316, 9.021, 2.599], [9.773, 3.622, 7.229], [10.723, 1.236, 6.563], [7.852, 7.386, 0.563], [0.386, 6.15, 1.444]], "Ni": [[8.444, 1.903, 8.092], [9.739, 11.051, 8.37], [4.035, 5.548, 1.709], [0.788, 3.106, 7.518], [4.491, 3.407, 8.26], [1.041, 8.772, 5.067], [10.151, 7.977, 0.607], [7.723, 2.924, 5.714], [6.42, 0.069, 10.854], [11.113, 10.094, 6.71], [8.01, 10.425, 4.572], [8.429, 9.812, 0.209], [0.356, 5.903, 4.19], [4.118, 5.474, 4.187], [4.292, 0.656, 5.381], [5.876, 7.438, 10.497], [2.739, 2.361, 4.33], [3.772, 8.994, 2.589], [9.706, 6.445, 10.091], [0.098, 5.46, 6.696], [7.289, 11.037, 8.595], [4.292, 8.443, 7.148], [0.291, 3.114, 5.071], [2.575, 7.028, 5.879], [4.686, 3.338, 0.23]], "Ti": [[10.402, 7.54, 5.658], [11.309, 4.898, 9.268], [6.591, 5.319, 4.825], [2.471, 7.154, 3.265], [4.826, 3.443, 2.87], [1.26, 0.365, 8.394], [10.884, 9.933, 10.208], [0.972, 7.277, 10.18], [5.411, 9.616, 9.447]], "W": [[7.737, 7.813, 5.022], [0.455, 3.518, 0.514], [6.029, 10.066, 6.279], [2.944, 2.123, 6.957], [7.385, 5.559, 9.982], [4.517, 5.574, 6.861], [3.69, 7.686, 0.358], [5.958, 7.346, 2.557], [2.773, 2.203, 1.239], [9.456, 1.531, 3.958], [1.958, 4.233, 2.861], [5.958, 9.432, 1.003], [6.415, 7.209, 7.787], [8.737, 0.705, 10.474], [0.662, 1.547, 2.885], [10.941, 8.195, 3.028], [9.235, 4.948, 0.795], [5.829, 1.349, 7.309], [5.797, 10.063, 3.563], [2.478, 9.706, 9.869], [7.856, 3.434, 3.028], [2.504, 5.176, 11.147], [8.824, 6.193, 7.567], [1.674, 0.21, 5.388], [3.346, 9.572, 5.085], [1.499, 10.227, 3.03], [4.961, 3.231, 5.601], [1.134, 0.546, 0.051], [8.764, 6.341, 2.973], [7.291, 2.842, 0.523], [9.784, 2.012, 1.164], [10.596, 4.023, 2.925], [6.953, 4.247, 7.649], [10.365, 10.438, 4.408], [8.165, 8.485, 9.435], [2.317, 5.212, 8.21], [3.519, 10.623, 0.677], [2.207, 2.901, 9.738], [9.053, 3.624, 9.854], [3.647, 10.847, 7.524], [6.47, 5.18, 1.317], [6.417, 2.358, 9.561], [6.473, 1.284, 4.211], [2.247, 4.555, 5.584], [3.977, 0.97, 9.784], [8.523, 9.287, 7.038], [5.09, 7.65, 5.013], [4.835, 5.112, 9.972], [10.901, 1.953, 9.52], [1.292, 8.853, 0.932], [10.58, 8.11, 8.27], [1.717, 8.791, 7.534], [7.835, 0.325, 2.067], [9.294, 4.956, 5.072], [3.631, 7.298, 9.091], [5.474, 1.219, 1.485], [3.658, 0.418, 3.08], [10.408, 10.648, 1.689]]}}, "run_times": ["tight r²SCAN relaxation in our DFT code, 6 runs (98 to 102 atoms): 29 to 83 s each on 16 vCPUs (AMD EPYC).", "r²SCAN relaxations in our DFT code at a strain of each sign, 27 runs (98 to 102 atoms): 56 to 166 s each on 16 vCPUs (AMD EPYC, Intel Xeon)."]}